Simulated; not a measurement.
{"formula": "Nb5GaSi2", "space_group": "I4/mcm", "property": "relaxed structure and formation energy", "method": {"name": "r²SCAN", "program": "dft", "known_error": "On alloys and other crystals with few anions or none in our tests, it missed measured formation enthalpies by 0.05 eV per atom and volumes by 1.5% on average. Its competing phases and elements may have used any of our builds. Put on one zero, their energies agreed within 0.13 meV per atom in nine of ten, but about one magnetic run in fifty ended in another state."}, "notes": ["A learned potential took the relaxation's first steps, and DFT finished it. No distortion of lower symmetry was looked for, except any that an order of spins or orbitals brings, so the crystal may be unstable against one.", "The hull is built from a list of measured and predicted phases of these elements, in the same method. Most of those were relaxed by a learned potential and then loosely by DFT, which in a few left the potential's cell as it was.", "In our tests the cohesive energies of 22 transition metals missed by 0.4 eV per atom on average, and a compound carries its elements' errors in proportion.", "The states at the Fermi level are averaged over about 0.1 eV.", "A label such as Nb1 counts that element's sites, in the structure's order.", "The formation energy is relative to bcc Nb, α-Ga and diamond Si."], "values": {"formation_energy_eV_per_atom": -0.588, "energy_above_hull_meV_per_atom": 70, "cohesive_energy_eV_per_atom": 6.13, "band_gap_eV": 0.0, "states_at_fermi_level_per_eV_per_atom": 0.64, "unenhanced_sommerfeld_coefficient_mJ_per_K2_per_mol_of_atoms": 1.51, "density_g_per_cm3": 7.53, "volume_Å3_per_atom": 16.29, "magnetic_order": "none", "dimensions_of_bonding": 3, "is_polar": false, "nearest_neighbours_Å": {"Ga–Ga": 2.55, "Nb–Nb": 2.55, "Nb–Si": 2.67}, "neighbours": {"Nb1": "10 Nb (2 at 2.55 and 8 at 3.17 Å) and 4 Si at 2.67 Å", "Nb2": "4 Si (2 at 2.69 and 2 at 2.92 Å), 2 Ga at 2.71 Å and 9 Nb at 2.85 to 3.39 Å", "Ga": "2 Ga at 2.55 Å and 8 Nb at 2.71 Å", "Si": "10 Nb (2 at 2.67, 4 at 2.69 and 4 at 2.92 Å)"}, "shortest_distances_of_other_pairs_Å": {"Si–Si": 3.54, "Ga–Si": 3.99}, "lowest_mixture_of_other_formulas": [{"formula": "Nb5Si3", "space_group": "I4/mcm", "share_of_atoms": 0.667, "formation_energy_eV_per_atom": -0.738, "structure_is_from": "the Materials Project"}, {"formula": "Nb3Ga2", "space_group": "P4/mbm", "share_of_atoms": 0.312, "formation_energy_eV_per_atom": -0.449, "structure_is_from": "the Materials Project"}, {"formula": "Nb", "share_of_atoms": 0.021}], "energy_above_that_mixture_meV_per_atom": 44}, "structure": {"cell": {"a": 10.116, "c": 5.092}, "sites": [["Nb", "4b", 0, 0.5, 0.25], ["Nb", "16k", 0.0774, 0.2237, 0], ["Ga", "4a", 0, 0, 0.25], ["Si", "8h", 0.1638, 0.6638, 0]], "relaxed_in": "r²SCAN", "before_relaxation": {"source": "a guess, made by putting other elements into another crystal's structure, and relaxing or resizing it with learned potentials", "space_group": "I4/mcm", "cell": {"a": 10.116, "c": 5.073}, "sites": [["Nb", "4b", 0, 0.5, 0.25], ["Nb", "16k", 0.0777, 0.223, 0], ["Ga", "4a", 0, 0, 0.25], ["Si", "8h", 0.1637, 0.6637, 0]]}}, "notes_on_the_results": {"notes": ["The crystal lies 70 meV per atom above another structure of this formula, one from Alexandria in space group I4/mcm too but with its atoms arranged differently. That structure has a formation energy of −0.658 eV per atom and 16.4 Å³ per atom, and is listed with 16 atoms in its primitive cell. On its own mesh of k-points, that structure's gap is zero in r²SCAN.", "The relaxed crystal is itself among the listed phases, one built by analogy with a form of Nb₅GaSn₂.", "No lower state came from starting with parallel or opposed spins."]}, "run_times": {"relaxation_and_ground_state": ["The learned potential PET-MAD, first guess at the structure, which DFT may not use (16 atoms): 11 s on 4 vCPUs (Intel Xeon).", "r²SCAN single point, 6 runs (16 atoms): from 12 s (160 k-points, light settings) to 24 s (360 k-points) on 4 vCPUs (Intel Xeon), summing to 2.1 min.", "r²SCAN single point, 5 runs (spin-polarised, light settings): from 7 s (16 atoms, 160 k-points) to 24 s (32 atoms, 80 k-points) on 16 vCPUs, summing to 74 s.", "r²SCAN relaxation (16 atoms, 160 k-points, 5 steps): 20 s on 16 vCPUs (Intel Xeon).", "r²SCAN single point with band energies (16 atoms, 160 k-points, bands at 129 k-points): 23 s on 16 vCPUs (Intel Xeon).", "Together these used 40 vCPU-minutes."]}}